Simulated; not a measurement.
{"formula": "NiFeV4O12", "space_group": "C2", "property": "barrier to an ion's migration", "of": {"ion": "Fe", "charge": 2, "mechanism": "vacancy", "path": "the easiest"}, "method": {"name": "r²SCAN+U (U = 2.4 eV on Ni, 2.5 eV on Fe and 1 eV on V) in a supercell, on paths from nudged elastic bands in the learned potential PET-OMat", "program": "The DFT code, with UPET 0.3.1 and ASE 3.30 for the paths", "known_error": ""}, "notes": ["The barrier is the least energy, above the lowest form of one isolated vacancy, at which the hops that were found join into an endless path. The energy to make the vacancy, its binding to other defects, and zero-point motion are left out.", "The potential's own figures come from structures that the learned potential PET-OMat relaxed and DFT didn't. The potential was trained on PBE, and has no notion of charge.", "Within one search, any second potential only recalculates the energies, with no atom moved, and its figures aren't given here.", "The search follows a limited number of forms and hops, and can miss a lower path.", "Fixed settings of the search for hops, unless a run says otherwise: BFGS relaxes the defect's forms to 0.015 eV/Å or for 150 steps, whichever comes first. Each hop is first relaxed halfway along, in up to 5 of the roomiest ways past the atoms in between. Only hops that may bear on a barrier, and a few more, get a band, by one of those ways. Another way gets one only if its middle lies below that band's top, so a lower way can be missed. A band starts with 5 to 9 images between its ends, and has springs of 1 eV/Å² and the improved tangent. FIRE moves it to 0.3 eV/Å or for 25 steps, and then, with its top image climbing and looser limits for the others, to 0.04 eV/Å or for 80 steps. A band that passes a resting place is split there. A top image that hasn't settled is then moved on its own, by BFGS. A hop is given up if its ends relax to other places, if over 0.12 eV/Å is left on its top image, or if an atom jumps over 2.2 Å between images. In a larger cell BFGS relaxes each form and saddle to 0.01 eV/Å or for 110 steps, with a saddle kept from moving along its unstable mode, or along its band if none is found. It counts as lost there if its fastest atom's distance to one of its 4 nearest neighbours changes by over 0.3 Å. Any band still running 120 minutes into the search is stopped, and so is any relaxation at 180 minutes.", "Fixed settings of the denser bands in PET-OMat: up to 12 hops that still have no saddle, and may decide the easiest path or the barrier that was asked for, get such bands from two starts, and keep the lower. Those have 7 to 35 images between their ends, whatever number the run has set, and springs of 5 eV/Å². FIRE moves them whole for up to 250 steps, and only then do their top images climb, by BFGS. They are given up 220 minutes into the search, and in this potential the search's other two limits on time are 180 minutes longer than usual.", "Fixed settings of DFT's correction of a hop: it takes up to 10 quasi-Newton steps, which start from the potential's force constants and move no atom over 0.2 Å. They end once the next is predicted to change the energy by under 0.02 eV, or 0.06 after the last that is allowed, and that change is added. A saddle whose first forces reach 0.15 eV/Å (rms) is also tested by a step off it, if any step is left.", "The remaining notes are on the crystal's structure and ground state.", "In our tests on oxides, the gap in r²SCAN with a U missed measured ones by 0.5 eV on average, and was about as often too wide as too narrow.", "r²SCAN+U can choose the wrong magnetic order, or give one to a crystal that really has none."], "caution": "Some of these results are doubtful; see the notes after them.", "values": {"barrier_by_its_own_sites_alone_eV": 1.74, "path_crosses_the_crystal": "along c", "hops_calculated_in_DFT": [{"between": "two Fe sites", "length_Å": 5.78, "direction": "along c", "saddle_above_the_lowest_form_eV": 1.74}], "neighbours_of_the_moving_ion": {"at_the_limiting_saddle": "4 O at 1.94 to 2.19 Å", "nearest_other_atom_there": "O at 2.63 Å", "nearest_O_there_had_they_not_moved": "1.76 to 2.86 Å", "nearest_O_when_it_is_on_its_lattice_site": "6 at 2.04 to 2.19 Å"}, "by_the_learned_potential_alone": {"barrier_by_its_own_sites_alone_without_size_correction_eV": null, "energies_along_the_limiting_hop_without_size_correction_eV": [0.0, 0.45, 1.59, 2.29, 2.15, 2.21, 2.2, 1.99, 1.51, 1.03, 0.23, 0.07, 0.0], "limiting_hop_bows_by_Å": 1.7}}, "structure": {"cell": {"a": 9.927, "b": 8.966, "c": 5.78, "beta": 110.76}, "sites": [["Ni", "2a", 0, -0.0004, 0], ["Fe", "2b", 0, 0.1682, 0.5], ["V", "4c", 0.2022, 0.6761, 0.9904], ["V", "4c", 0.2038, 0.4942, 0.4945], ["O", "4c", 0.1143, 0.0039, 0.3844], ["O", "4c", 0.1168, 0.1648, 0.9008], ["O", "4c", 0.1368, 0.5935, 0.6939], ["O", "4c", 0.141, 0.5755, 0.1974], ["O", "4c", 0.1458, 0.8497, 0.9731], ["O", "4c", 0.1467, 0.3208, 0.4738]], "relaxed_in": "r²SCAN+U (U = 2.4 eV on Ni, 2.5 eV on Fe and 1 eV on V)", "starting_structure": "a calculated one from the Materials Project"}, "ground_state": {"method": "r²SCAN+U", "program": "dft", "energy_above_hull_meV_per_atom": 16, "magnetic_order": "ferromagnetic", "kind_of_order_is_decided_in_this_method": false}, "notes_on_the_results": {"notes": ["Only hops between Fe's own sites were tried, and the limiting one is 5.78 Å long, while Ni has like sites 3.26 Å from them. A path by way of those is probably lower, so this needn't be Fe's real barrier. In three zinc-blende alloys, an ion's barrier by such long hops was 1.7 to 2.3 times that by short ones, at a composition where it had most of the sites.", "The supercell has 54 atoms and repeats every 9.0 Å, with the crystal's lattice held. The vacancy is made by removing Fe²⁺, against a uniform background charge, so no polaron goes with it.", "The barrier isn't corrected for the strain between the defect and its periodic copies, which is often worth 0.1 eV. The potential's correction, from a cell of 324 atoms (17.3 Å), wasn't applied, since the potential misses r²SCAN+U's energy for a form or saddle here by over 0.2 eV. With the larger cell's energies, the potential's own barrier would go from 2.29 to 1.44 eV. No elastic band was run there, and its forms and saddles were only relaxed again, so one of them may have turned into another. By a sum over point charges, the charge's interaction with its copies makes the barrier too high by about 1.1 eV divided by the static permittivity, which wasn't calculated.", "In the potential, and before any correction for the cell's size, the limiting hop has a resting place on the way, 0.14 eV below the saddle.", "The supercell's net moment is 14.0 μB with the vacancy at rest, and 14.0 at the saddle, where the moving Fe has 3.3. Each was started from one pattern of spins, and other states of the spins or orbitals, which weren't searched, could shift the barrier.", "On the potential's vacancy and saddle, r²SCAN+U found forces of 0.74 eV/Å (rms). Relaxing them in r²SCAN+U moved atoms by up to 0.21 Å. That took 3 steps for the vacancy and 3 steps for the saddle.", "The limiting hop has another hump, at 2.21 eV in the potential, which DFT didn't calculate, so the barrier may be higher.", "No barrier is given for all three directions, since Fe's sites don't join up in all three directions by hops of up to 6.5 Å, the longest that the search follows in so small a supercell.", "The potential's own barrier has no value, since the top of a hop that may decide the barrier changes from 2.29 to 1.44 eV between supercells of 54 and 324 atoms. Taken as they stand, its energies give 2.29 eV in this supercell. PET-OMat learned the oxides and fluorides of Fe and Ni and V with a Hubbard U. PET-OMat takes no spins as input, and learned mostly from parallel ones.", "The remaining notes are on the crystal's structure and ground state.", "The magnetic order is undecided, since the lowest states are too close to rank with confidence.", "The gap depends on the order: in r²SCAN+U and on the same k-points, another state, with opposed spins and no net moment, has a gap that is 0.06 eV wider."]}, "run_times": {"this_property": ["The learned potential PET-OMat, relaxations and nudged elastic bands for a vacancy's hops, then single points of the smaller cell in MACE-MPA-0 (53 atoms, at least 1 path, minima and saddles relaxed again with 323 atoms): 6.5 min on 16 vCPUs (Intel Xeon).", "The learned potential PET-OMat, finite-difference Hessian to precondition DFT's steps, 2 runs (53 atoms): 45 to 47 s each on 4 vCPUs (AMD EPYC).", "r²SCAN+U single point, 9 runs (53 atoms, 1 k-point, spin-polarised, charged cell): 80 s to 2.2 min each on 4 vCPUs (Intel Xeon), summing to 16 min.", "Together these used 2.9 vCPU-hours."]}}